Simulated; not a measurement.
{"formula": "In3AlO6", "space_group": "R-3", "property": "point defect", "of": {"defect": "Al vacancy", "site": ["Al", "3a", 0, 0, 0]}, "method": {"name": "HSE06 supercell at one k-point, with the atoms held where r²SCAN left them after a search in PBEsol, and corrected for its size", "program": "VASP 6.6.1, with our DFT code for the band gap and the permittivities, and pydefect 0.10.1 for the correction", "known_error": "This sort of defect wasn't checked systematically, but donors' levels deeper than 0.1 eV were 0.3 eV from measured ones on average, and anion vacancies' 0.5 eV; it binds localised holes less deeply than our study in r²SCAN, by up to 2 eV in the widest gaps."}, "notes": ["At a charge of −1 or above, the vacancy's holes can bond the anions around it in many ways. So further starting structures brought those anions together, or moved one towards the empty site. The most promising new structures, if any, were also relaxed in r²SCAN, and count where it finds them clearly lower. A still lower one isn't ruled out.", "Only the nearest neighbours are listed, so longer bonds may be left out.", "The remaining notes are on the crystal's structure and ground state.", "The gap of an oxide of Zn, Cd, In or tetravalent Sn in r²SCAN is often half the real one."], "caution": "Some of these results are doubtful; see the notes after them.", "values": {"host_band_gap_eV": 3.34, "stable_charges": [2, 1, 0, -3], "further_charges_may_be_stable": true, "transition_levels": [{"charges": "+2/+1", "above_valence_band_eV": null, "below_conduction_band_eV": null}, {"charges": "+1/0", "above_valence_band_eV": 1.39, "below_conduction_band_eV": 1.95}, {"charges": "0/-3", "above_valence_band_eV": 1.8, "below_conduction_band_eV": 1.53}]}, "structure": {"cell": {"a": 8.851, "c": 10.459}, "sites": [["In", "18f", 0.0422, 0.267, 0.2066], ["Al", "3a", 0, 0, 0], ["Al", "3b", 0, 0, 0.5], ["O", "18f", 0.0246, 0.1979, 0.4031], ["O", "18f", 0.0265, 0.1829, 0.8877]], "relaxed_in": "r²SCAN", "starting_structure": "a calculated one from the Alexandria database"}, "ground_state": {"method": "r²SCAN", "program": "our DFT code", "energy_above_hull_meV_per_atom": 25, "magnetic_order": "none"}, "notes_on_the_results": {"notes": ["Charges from +3 to −3 were calculated, in a supercell of 80 atoms whose images lie 10.5 Å apart. There, at one mean-value k-point, away from Γ, VASP relaxed 47 defect structures with PBEsol, and then, with r²SCAN, the best at each charge that the defect held. A relaxation stops, often at its first step in the second functional, once it is predicted to gain under 4 meV more in the first or 8 meV in the second, and that gain is counted. One that runs out of steps may have up to 50 meV left. The size correction (after Kumagai and Oba) uses a static permittivity of 10.0 to 11.1 by axis. Of two sites it is on the one that is lowest at a charge of −3, by 0.37 eV in PBEsol. Its other charges were started only there, and on another site its levels may differ.", "VASP then ran HSE06 on seven of the defect's structures and on the perfect cell, with the atoms held. Those are the states that were stable in r²SCAN or might become so. The valence-band top is the perfect cell's highest level, moved by r²SCAN's step from its k-point to the true top, and the gap of 3.3 eV is HSE06's by our DFT code.", "A hybrid can put a charge's structures and spins in another order than r²SCAN does, and tends to favour bonds between anions. So any other one that r²SCAN had relaxed was to be repeated too, if by r²SCAN's differences of energy it would come within 0.2 eV of being stable in HSE06, within 0.5 eV at a charge that HSE06 hadn't yet run, or within 0.8 eV where it has more such bonds than r²SCAN's choice. That added three runs, at a charge of +3, +2 and +1, but none of them changes the stable states.", "As the Fermi level rises through the gap, the defect's charge goes from +2 to +1, then 0, then −3. (+1/0) lies 1.39 eV above the valence-band top and 1.95 eV below the conduction-band bottom. (0/−3) lies 1.80 eV above the valence-band top and 1.53 eV below the conduction-band bottom.", "At a charge of −3, its 6 nearest O (at first 1.92 Å away) move about 0.2 Å outwards. At a charge of 0, with one unpaired electron and 87% of the atoms' spin on two O, one O atom nearby moves 1.0 Å, and then has 1 O at 1.35 Å, while one other O atom moves 0.6 Å. At a charge of +1, one O atom nearby moves 1.7 Å, into the empty site, and then has 2 O at 1.48 Å. At a charge of +2, with one unpaired electron and 62% of the atoms' spin on one O, one O atom nearby moves 1.9 Å, into the empty site, and then has 2 O at 1.46 Å.", "At a charge of 0, HSE06 leaves a force of 1.8 eV/Å, net of any in the perfect cell, on an atom, so that state might gain up to some tenths of an eV by relaxing. With self-interaction taken out, the study in r²SCAN traps a hole 2.18 eV from the valence-band top, at a charge of −2. Methods can differ by half an eV or more on such a carrier, even on one structure.", "HSE06 often makes so wide a gap too narrow, by a few tenths of an eV or, in the widest, by over 2 eV, so levels may lie further from one edge or both than is given, and one just inside the true gap may be missed.", "Separate calculations, on this crystal or similar ones, suggest that, at a charge of +1, 0, −2 or −3, the vacancy may have a lower structure than this search found. So the values that this is estimated to change most aren't given, and others may be off by some tenths of an eV. The other values and notes are for the structures that were found, which may persist behind a barrier that wasn't calculated."]}, "run_times": {"this_property": ["Our DFT code, r²SCAN single point (20 atoms, 54 k-points): 8 s on 4 vCPUs (AMD EPYC).", "Our DFT code, HSE06 single point with band energies (20 atoms, 54 k-points, bands at 2 k-points): 81 s on 16 vCPUs (AMD EPYC).", "Our DFT code, r²SCAN single point with band energies (20 atoms, 81 k-points, bands at 4 k-points): 9 s on 4 vCPUs (AMD EPYC).", "Our DFT code, r²SCAN DFPT Γ-point phonons, permittivity and Born charges with their ground state (20 atoms, 81 k-points, further k-points of its own for the field's response): 68 s on 16 vCPUs (AMD EPYC).", "pydefect, finite-size charge corrections, 66 runs: 2 to 6 s each on 4 vCPUs, summing to 3.0 min.", "Its runs, timed or not, include those on the perfect crystal, and the semilocal search for the defect's structures."]}}